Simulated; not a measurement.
{"formula": "Tl2OsF6", "space_group": "P-3m1", "property": "band gap and magnetic moments under pressure", "method": {"name": "r²SCAN, from cells of slightly less and more volume with the shape and atoms relaxed, at 0 K", "program": "dft", "known_error": "In our tests of r²SCAN on nine mostly stiff crystals without moments, the gap's dE/d ln V was on average 1.0 eV from the measured one and its dE/dP 7 meV per GPa, though a soft crystal's error per GPa can be many times that, and those tests say nothing of a magnet's slopes."}, "notes": ["The slopes leave out spin–orbit coupling, which can change them.", "The remaining notes are on the crystal's structure and ground state.", "With spin–orbit coupling a gap in r²SCAN is usually too narrow, so it needn't be nearer the real one than the gap without.", "The magnetic orders were compared without spin–orbit coupling, which is strong on Os, and can change which is lowest.", "r²SCAN can choose the wrong magnetic order, or give one to a crystal that really has none."], "caution": "Some of these results are doubtful; see the notes after them.", "structure": {"cell": {"a": 6.062, "c": 4.66}, "sites": [["Tl", "2d", "1/3", "2/3", 0.2927], ["Os", "1a", 0, 0, 0], ["F", "6i", 0.1594, 0.8406, 0.784]], "relaxed_in": "r²SCAN", "starting_structure": "a calculated one, made by putting other elements into a structure from the Materials Project or the Crystallography Open Database and relaxing it with the learned potential PET-OMat"}, "values": {"gap_slope_with_pressure_meV_per_GPa": null, "gap_slope_with_log_volume_eV": null, "least_direct_gap_slope_with_log_volume_eV": null, "log_moment_slope_with_log_volume": null, "hydrostatic_bulk_modulus_GPa": null}, "ground_state": {"method": "r²SCAN", "program": "dft", "energy_above_hull_meV_per_atom": 11, "band_gap_eV": 0.71, "band_gap_with_spin_orbit_eV": 0.5, "magnetic_order": "antiferromagnetic", "kind_of_order_is_decided_in_this_method": false}, "notes_on_the_results": {"notes": ["Under pressure the cell has a strain that costs next to nothing, so no slope is given.", "Its elastic constants didn't settle whether the structure is mechanically stable, and these results are for it with its symmetry kept.", "The remaining notes are on the crystal's structure and ground state.", "The magnetic order is undecided, since the lowest states are too close to rank with confidence.", "Without a U, the gap in r²SCAN of a compound with moments on an open d shell can be several times too narrow."]}, "run_times": {"this_property": ["r²SCAN relaxation in a fixed cell, 5 runs (18 atoms, 120 k-points, spin-polarised): from 16 s (1 step) to 2.0 min (14 steps) on 16 vCPUs (Intel Xeon), summing to 6.6 min."]}}